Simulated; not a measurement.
{"material": "amorphous SiO₂/largely crystalline HfO₂ with an oxide layer of 75% Rb and 25% Ga", "family": "dipole layers between amorphous silica and largely crystalline hafnia", "design": {"dopant": "Ga", "codopant": "Rb", "share": 75}, "added_cations_1e14_per_cm2": {"Ga": 1.81, "Rb": 5.44}, "method": "Learned potentials made this structure. NEP89 quenched the two films, and PET-MAD relaxed them, and then, with every mass set to 25 u, melted the middle of the stack at 5000 K, held it at 3200 K for 4.5 ps, cooled it to 1400 K in 9 ps and then to 100 K, and relaxed it. r²SCAN at 500 eV (PAW, Γ point, dipole correction) then relaxed it for up to 12 steps, towards 0.12 eV/Å. Atoms tagged 0 stayed where the potentials put them, and those tagged 2 moved as one body. The undoped stacks' and crystalline oxides' values were calculated beforehand in the DFT code, with the same PAW files. A threshold shift is the vacuum step of a blank, which is the same stack with a layer of HfO₂, less this stack's.", "check_against_measurements": "This method missed its check: for six elements, differences between mean shifts were 0.32 V off, where 0.25 was allowed and predicting no change gives 0.44. That supports a large change's direction, and not its size. The other quantities are unchecked. No measured shift was compared for Ga. No measured shift was compared for Rb.", "limits": "There is no silicon channel, gate metal or fixed charge, and the layer was put at the interface by hand. The potentials have no explicit long-range electrostatics. PET-MAD's energies favour large dipoles more than r²SCAN's do, so it probably exaggerates differences between layers. The slab's free faces can set its gap. The melt's height is fixed by an assumed volume for each oxide, which the added thickness mostly repeats.", "note": "This is one small glass. Its step scatters from glass to glass by 0.6 to 1.2 V, depending on the layer, so only the mean of many is a prediction. A state's shares are as the DFT code divides it among the atoms, and another division would give other shares.", "zero_of_the_shifts": "The blank only adds HfO₂ to HfO₂, which should shift nothing, yet its vacuum step lies 0.26 ± 0.05 V from that of the stack with no layer, for an unknown cause. So the zero of these shifts is unsure by about that much, and those from the blank were mostly more negative than the measured ones.", "threshold_shift_of_all_cells_V": {"mean": -1.394, "standard_error": 0.114, "cells": 125, "mean_from_the_stack_with_no_layer": -1.127}, "r2SCAN": {"vacuum_step_hafnia_less_silica_eV": -0.702, "slab_gap_eV": 3.972, "highest_filled_state_shares": {"O": 0.94, "Si": 0.0, "Hf": 0.03, "Rb": 0.01, "Ga": 0.02}, "lowest_empty_state_shares": {"O": 0.48, "Si": 0.03, "Hf": 0.19, "Rb": 0.26, "Ga": 0.04}, "threshold_shift_V": -0.444, "largest_force_left_eV_per_angstrom": 0.094, "dopants": {"Ga": {"effective_coordination_number": 3.92, "oxygen_bond_angstrom": 1.858, "share_of_its_oxygens_on_Si": 0.38, "share_of_its_oxygens_on_Hf": 0.62}, "Rb": {"effective_coordination_number": 5.13, "oxygen_bond_angstrom": 2.887, "share_of_its_oxygens_on_Si": 0.69, "share_of_its_oxygens_on_Hf": 0.41}}, "Si_O_Si_bridges": 45, "oxygens_on_one_Si": 7, "O_O_bonds": 0}, "structure_from_the_learned_potentials": {"cell_angstrom": [10.5, 10.5, 29.0], "elements": "O O O O O O O O O Si O O Si Si O Si Si Si O O O O O O O Si O O O O O Si O O O O O O O O O O Si Si Si O Si O O O Si O O O Si Si O O Si Si Si O Si O Si Si O O Si O Si Si O Hf O O Hf Hf Hf O O Hf Hf O O O O Hf O O O O Hf Hf Hf Hf Hf O O O O Hf Hf O O O Hf O Hf O O O Hf Hf O O Hf O O Hf O Hf O O O Hf Hf O O O O O O Hf O O O O O O O O O O O O O Rb Rb Ga Rb O Ga Rb O Rb O Rb", "tags": "01101110110101000101001000100111001000011100110111111101000100000100111121112212122111121122111111222112222212221121222222121221111122122212111111111111111111", "positions_angstrom": [[2.528, 2.356, 7.714], [2.896, 8.516, 10.952], [7.977, 0.872, 12.664], [9.384, 2.866, 5.441], [2.532, 2.291, 12.321], [0.916, 4.286, 11.759], [9.558, 1.238, 14.697], [5.701, 1.542, 8.099], [4.323, 2.03, 10.388], [1.773, 8.108, 9.877], [9.777, 0.232, 5.711], [1.009, 6.816, 10.559], [1.121, 2.605, 8.488], [9.072, 1.9, 13.28], [4.651, 5.591, 5.171], [5.046, 5.304, 8.325], [5.757, 1.38, 6.486], [9.613, 9.345, 9.703], [10.267, 6.33, 7.526], [6.457, 4.304, 14.981], [6.161, 8.542, 7.829], [0.676, 4.146, 8.331], [4.898, 7.927, 12.262], [8.3, 8.687, 6.159], [2.06, 7.514, 8.312], [2.782, 2.344, 6.095], [3.832, 0.096, 12.183], [6.246, 7.569, 5.386], [6.214, 5.723, 7.294], [9.196, 7.856, 10.162], [0.731, 9.388, 9.962], [9.921, 6.517, 10.74], [2.756, 3.814, 5.407], [6.211, 10.37, 6.012], [8.659, 10.374, 10.469], [10.495, 1.789, 7.646], [9.468, 9.701, 8.165], [2.093, 6.323, 6.002], [4.251, 1.66, 5.873], [4.796, 9.233, 9.728], [1.185, 2.176, 10.036], [6.628, 7.386, 10.402], [6.706, 8.83, 6.332], [8.045, 3.649, 6.027], [4.48, 9.298, 11.344], [6.916, 1.877, 10.375], [3.29, 5.213, 5.99], [7.072, 8.131, 16.203], [10.437, 1.873, 12.361], [4.663, 6.644, 9.125], [4.036, 1.74, 11.973], [5.535, 4.009, 9.208], [6.132, 10.052, 11.554], [9.442, 8.403, 14.211], [1.117, 7.121, 7.041], [7.356, 0.514, 11.204], [1.428, 1.684, 5.446], [7.371, 4.934, 5.199], [9.78, 4.975, 8.293], [1.093, 2.75, 11.578], [6.162, 5.963, 5.688], [6.855, 2.518, 6.051], [9.676, 9.382, 6.594], [8.59, 4.231, 7.467], [10.389, 1.69, 6.015], [5.635, 7.97, 9.232], [3.717, 4.89, 7.52], [0.492, 8.458, 6.349], [6.219, 6.978, 11.943], [9.338, 5.315, 9.816], [5.634, 2.376, 9.487], [8.766, 7.096, 13.541], [3.499, 9.16, 23.829], [7.928, 4.773, 16.297], [6.839, 2.679, 20.274], [5.999, 5.395, 12.226], [1.75, 2.76, 23.399], [1.75, 8.009, 23.396], [8.826, 2.662, 19.969], [7.001, 6.72, 23.765], [3.511, 0.367, 20.101], [3.499, 5.345, 22.298], [5.25, 8.008, 23.397], [1.691, 5.414, 17.921], [1.024, 1.165, 17.55], [9.171, 3.244, 16.435], [8.726, 6.12, 14.854], [0.003, 0.095, 22.298], [3.583, 5.405, 20.121], [10.48, 0.14, 20.179], [10.497, 3.91, 23.822], [5.248, 9.475, 22.009], [1.739, 4.4, 19.586], [6.153, 4.183, 19.13], [4.175, 7.306, 19.905], [9.138, 8.004, 16.214], [5.433, 1.029, 19.534], [5.021, 7.326, 18.24], [0.0, 6.721, 23.765], [3.501, 1.47, 23.771], [1.75, 4.224, 22.007], [1.675, 1.232, 19.518], [8.824, 9.796, 19.273], [8.752, 9.479, 22.005], [1.752, 1.498, 21.817], [8.753, 6.75, 21.811], [8.75, 2.758, 23.392], [0.001, 9.162, 23.823], [9.739, 1.341, 16.741], [6.997, 3.908, 23.818], [5.246, 1.496, 21.811], [7.001, 1.469, 23.762], [8.646, 6.386, 19.498], [1.019, 7.259, 18.331], [5.25, 6.747, 21.813], [9.042, 6.335, 17.446], [5.248, 2.759, 23.392], [8.749, 4.227, 22.004], [8.755, 1.499, 21.809], [10.499, 5.344, 22.297], [1.752, 6.746, 21.813], [7.0, 0.092, 22.296], [0.009, 5.544, 20.12], [3.5, 3.911, 23.824], [9.1, 9.828, 17.175], [6.999, 5.344, 22.296], [3.5, 0.093, 22.302], [0.662, 7.95, 16.57], [0.354, 2.87, 19.895], [7.123, 0.03, 20.225], [2.751, 2.827, 19.054], [5.253, 2.568, 18.332], [1.753, 9.473, 22.005], [8.751, 8.011, 23.393], [6.334, 5.068, 17.412], [3.5, 6.719, 23.768], [0.0, 1.469, 23.768], [5.247, 4.225, 22.002], [9.996, 8.056, 19.362], [7.0, 9.16, 23.822], [8.708, 1.355, 18.515], [8.33, 3.332, 13.251], [6.836, 5.742, 20.27], [7.564, 8.151, 19.088], [2.543, 8.084, 19.242], [5.574, 10.237, 18.005], [7.318, 7.536, 12.995], [6.346, 10.033, 14.391], [4.702, 6.415, 15.677], [6.511, 3.836, 13.24], [1.063, 9.836, 13.023], [5.149, 2.494, 12.897], [6.294, 8.586, 17.786], [0.478, 4.555, 14.418], [8.3, 4.278, 18.892], [3.293, 5.331, 11.291], [9.587, 6.397, 12.328], [3.702, 2.352, 16.297]]}, "structure_after_r2SCAN": {"cell_angstrom": [10.5, 10.5, 29.0], "elements": "O O O O O O O O O Si O O Si Si O Si Si Si O O O O O O O Si O O O O O Si O O O O O O O O O O Si Si Si O Si O O O Si O O O Si Si O O Si Si Si O Si O Si Si O O Si O Si Si O Hf O O Hf Hf Hf O O Hf Hf O O O O Hf O O O O Hf Hf Hf Hf Hf O O O O Hf Hf O O O Hf O Hf O O O Hf Hf O O Hf O O Hf O Hf O O O Hf Hf O O O O O O Hf O O O O O O O O O O O O O Rb Rb Ga Rb O Ga Rb O Rb O Rb", "tags": "01101110110101000101001000100111001000011100110111111101000100000100111121112212122111121122111111222112222212221121222222121221111122122212111111111111111111", "positions_angstrom": [[2.528, 2.356, 7.714], [2.844, 8.596, 10.927], [7.923, 0.926, 12.623], [9.384, 2.866, 5.441], [2.47, 2.358, 12.305], [0.846, 4.348, 11.755], [9.375, 1.614, 14.62], [5.701, 1.542, 8.099], [4.269, 2.069, 10.349], [1.736, 8.135, 9.868], [9.777, 0.232, 5.711], [0.991, 6.835, 10.547], [1.121, 2.605, 8.488], [8.962, 2.068, 13.119], [4.651, 5.591, 5.171], [5.046, 5.304, 8.325], [5.757, 1.38, 6.486], [9.562, 9.33, 9.701], [10.267, 6.33, 7.526], [6.479, 4.478, 14.878], [6.161, 8.542, 7.829], [0.676, 4.146, 8.331], [4.805, 7.974, 12.208], [8.3, 8.687, 6.159], [2.06, 7.514, 8.312], [2.782, 2.344, 6.095], [3.772, 0.172, 12.158], [6.246, 7.569, 5.386], [6.214, 5.723, 7.294], [9.163, 7.83, 10.113], [0.674, 9.395, 9.972], [9.907, 6.521, 10.741], [2.756, 3.814, 5.407], [6.211, 10.37, 6.012], [8.569, 10.335, 10.45], [10.495, 1.789, 7.646], [9.468, 9.701, 8.165], [2.093, 6.323, 6.002], [4.251, 1.66, 5.873], [4.744, 9.278, 9.695], [1.188, 2.209, 10.036], [6.59, 7.457, 10.362], [6.706, 8.83, 6.332], [8.045, 3.649, 6.027], [4.424, 9.364, 11.317], [6.877, 1.884, 10.358], [3.29, 5.213, 5.99], [6.711, 8.714, 15.965], [10.355, 1.928, 12.266], [4.639, 6.654, 9.104], [3.969, 1.812, 11.935], [5.533, 4.016, 9.205], [6.048, 10.099, 11.555], [9.288, 8.694, 14.03], [1.117, 7.121, 7.041], [7.294, 0.52, 11.188], [1.428, 1.684, 5.446], [7.371, 4.934, 5.199], [9.78, 4.975, 8.293], [1.038, 2.814, 11.559], [6.162, 5.963, 5.688], [6.855, 2.518, 6.051], [9.676, 9.382, 6.594], [8.59, 4.231, 7.467], [10.389, 1.69, 6.015], [5.578, 8.005, 9.211], [3.717, 4.89, 7.52], [0.492, 8.458, 6.349], [6.135, 7.055, 11.882], [9.336, 5.307, 9.818], [5.606, 2.386, 9.476], [8.695, 7.305, 13.466], [2.944, 9.8, 23.593], [7.723, 5.216, 16.303], [6.282, 3.308, 19.971], [5.867, 5.483, 12.145], [1.195, 3.4, 23.162], [1.196, 8.649, 23.16], [8.284, 3.257, 19.717], [6.447, 7.359, 23.529], [3.001, 1.023, 19.863], [2.944, 5.985, 22.062], [4.696, 8.648, 23.161], [1.139, 6.093, 17.75], [0.652, 1.581, 17.393], [9.052, 3.748, 16.363], [8.609, 6.447, 14.843], [-0.551, 0.735, 22.062], [3.098, 5.994, 19.865], [9.927, 0.794, 19.958], [9.943, 4.55, 23.586], [4.694, 10.115, 21.773], [1.204, 5.018, 19.356], [5.58, 4.8, 18.796], [3.794, 7.853, 19.608], [8.774, 8.55, 16.032], [4.912, 1.659, 19.273], [4.5, 7.901, 17.857], [-0.554, 7.361, 23.529], [2.947, 2.11, 23.535], [1.196, 4.864, 21.771], [1.162, 1.858, 19.355], [8.269, 10.396, 19.092], [8.198, 10.119, 21.769], [1.198, 2.137, 21.581], [8.199, 7.39, 21.575], [8.195, 3.398, 23.155], [-0.554, 9.802, 23.586], [9.384, 1.806, 16.625], [6.443, 4.548, 23.582], [4.692, 2.136, 21.575], [6.447, 2.109, 23.526], [8.106, 7.021, 19.32], [0.53, 7.919, 18.305], [4.695, 7.387, 21.577], [8.648, 6.978, 17.332], [4.694, 3.398, 23.156], [8.195, 4.867, 21.768], [8.201, 2.139, 21.573], [9.945, 5.984, 22.06], [1.198, 7.386, 21.577], [6.446, 0.732, 22.06], [-0.532, 6.182, 19.905], [2.946, 4.551, 23.588], [8.606, 10.365, 17.02], [6.445, 5.984, 22.06], [2.946, 0.733, 22.066], [0.23, 8.69, 16.57], [-0.198, 3.5, 19.661], [6.566, 0.656, 19.999], [2.186, 3.451, 18.78], [4.692, 3.171, 18.034], [1.198, 10.113, 21.769], [8.197, 8.651, 23.157], [5.931, 5.648, 17.102], [2.945, 7.359, 23.532], [-0.554, 2.109, 23.532], [4.693, 4.865, 21.766], [9.443, 8.697, 19.281], [6.446, 9.8, 23.586], [8.171, 1.935, 18.284], [8.218, 3.476, 12.916], [6.265, 6.333, 20.005], [6.99, 8.753, 18.887], [2.134, 8.691, 19.148], [5.091, 10.84, 17.721], [7.23, 7.606, 12.909], [6.04, 10.896, 14.511], [4.679, 6.864, 15.13], [6.446, 3.983, 13.152], [1.012, 9.947, 12.967], [5.072, 2.594, 12.846], [5.804, 9.157, 17.496], [0.327, 4.787, 14.416], [7.79, 4.871, 18.585], [3.236, 5.301, 11.195], [9.567, 6.516, 12.337], [3.106, 2.342, 16.157]]}, "run_times": ["melt and quench of 2 cells with the learned potential PET-MAD, 64 runs (158 atoms): 2,617 to 5,335 s each on 4 vCPUs (AMD EPYC, Intel Xeon).", "r²SCAN relaxation, 125 runs (158 atoms): 124 to 1,173 s each on 16 vCPUs (AMD EPYC, Intel Xeon).", "HSE06 single point, 4 runs (158 atoms): 615 to 832 s each on 16 vCPUs (Intel Xeon)."]}